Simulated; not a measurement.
{"formula": "Sr2TaMoO6", "space_group": "Fm-3m", "property": "Bader charges", "method": {"name": "r²SCAN+U (U = 2.7 eV on Mo), with Bader's analysis of the density", "program": "our DFT code", "known_error": "In our tests on over 100 crystals, our DFT code's and VASP's mean charges of an element differed by 0.01 e in the median, and by about 0.3 e at most, in perchlorates, where our DFT code's match a calculation with all the electrons."}, "notes": ["A Bader charge is not an oxidation state: in a salt it's usually smaller, and in an alloy it also counts how the atoms share the space.", "Our own script averages the atoms' charges, and gives any maximum of the density on a bond between two like atoms of a non-metal or metalloid to those atoms.", "The values leave out spin–orbit coupling.", "The remaining notes are on the crystal's structure and ground state.", "The gap in r²SCAN+U may be too narrow, but a U on Mo or W can also open a gap in a crystal that is really a metal.", "r²SCAN+U can choose the wrong magnetic order, or give one to a crystal that really has none."], "structure": {"cell": {"a": 8.101}, "sites": [["Sr", "8c", 0.25, 0.25, 0.25], ["Ta", "4a", 0, 0, 0], ["Mo", "4b", 0.5, 0.5, 0.5], ["O", "24e", 0.2433, 0, 0]], "relaxed_in": "r²SCAN+U (U = 2.7 eV on Mo)", "starting_structure": "a calculated one from the Alexandria database"}, "values": {"mean_charges_e": {"Sr": 1.65, "Ta": 2.96, "Mo": 2.01, "O": -1.38}, "mean_basin_volumes_Å3": {"Sr": 16.7, "Ta": 8.7, "Mo": 11.4, "O": 13.2}}, "ground_state": {"method": "r²SCAN+U", "program": "our DFT code", "energy_above_hull_meV_per_atom": 22, "magnetic_order": "antiferromagnetic"}, "notes_on_the_results": {"notes": ["The remaining notes are on the crystal's structure and ground state.", "The crystal lies 22 meV per atom above another structure of this formula, one from Alexandria in space group P2_1/c."]}, "run_times": {"this_property": ["Our DFT code, r²SCAN+U single point with Bader charges (20 atoms, 150 k-points, spin-polarised): 19 s on 16 vCPUs (AMD EPYC)."]}}